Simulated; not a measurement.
{"formula": "Ba2BiSbO6", "space_group": "R-3", "property": "point defect", "of": {"defect": "O vacancy"}, "method": {"name": "r²SCAN supercell at one k-point, searched from several starting structures in PBEsol, corrected for its size, and set against HSE06's band edges", "program": "VASP 6.6.1, with our DFT code for the band edges and the permittivity, and pydefect 0.10.1 for the correction", "known_error": "Seven anion vacancies' levels were 0.6 eV from measured ones on average; formation energies were 0.5 eV off for Schottky and Frenkel pairs, nearly all in halides, and a like calculation of neutral oxygen vacancies was 0.8 eV off."}, "notes": ["Charges from +2 to −2 were calculated, in a supercell of 60 atoms whose images lie 10.4 Å apart. There, at one mean-value k-point, away from Γ, VASP relaxed 13 defect structures with PBEsol, and then, with r²SCAN, the best at each charge that the defect held. A relaxation stops, often at its first step in the second functional, once it is predicted to gain under 4 meV more in the first or 8 meV in the second, and that gain is counted. One that runs out of steps may have up to 50 meV left. The size correction (after Kumagai and Oba) uses a static permittivity of 29 to 35 by axis.", "In such a compound of Bi, HSE06's gap may be too wide as well as too narrow, and the levels' depths err with it. The edges' error also passes into the formation energies of charged states, and of those with a shallow or localised carrier.", "The remaining notes are on the crystal's structure and ground state.", "With spin–orbit coupling a gap in r²SCAN is usually too narrow, so it needn't be nearer the real one than the gap without."], "structure": {"cell": {"a": 6.08, "c": 14.73}, "sites": [["Ba", "6c", 0, 0, 0.251], ["Bi", "3a", 0, 0, 0], ["Sb", "3b", 0, 0, 0.5], ["O", "18f", 0.027, 0.4679, 0.2448]], "relaxed_in": "r²SCAN", "starting_structure": "a measured one from the Crystallography Open Database"}, "values": {"host_band_gap_eV": 2.87, "stable_charges": [2, 0, -2], "transition_levels": [{"charges": "+2/0", "above_valence_band_eV": 1.46, "below_conduction_band_eV": 1.41}, {"charges": "0/-2", "above_valence_band_eV": 2.56, "below_conduction_band_eV": 0.31}], "formation_energy_with_fermi_level_at_valence_band_top_eV": {"+2": -1.56, "+1": 0.06, "0": 1.34, "-1": 4.03, "-2": 6.47}, "formation_energy_with_fermi_level_in_mid_gap_eV": 1.3, "growth_for_these_energies": {"favours_the_defect": "most", "chemical_potentials_from_elements_at_0_K_eV": {"O": -2.48}, "in_equilibrium_with": ["elemental Bi", "solid Ba₄Sb₂O₉ (structure by analogy)"]}, "opposite_growth": {"chemical_potentials_from_elements_at_0_K_eV": {"O": -1.1}, "in_equilibrium_with": ["O₂ gas at 1000 K and 1 bar"], "adds_to_formation_energy_eV": 1.38}, "capture_of_a_carrier": {"charge_before": 1, "captures": "electron", "zero_phonon_line_eV": 1.58, "relaxation_energy_eV": 0.88, "mean_phonon_energy_meV": 49, "huang_rhys_factor": 17.9, "classical_barrier_to_nonradiative_capture_eV": 0.14, "emission_peak_if_radiative_eV": 0.69, "emission_width_at_300_K_eV": 0.57}}, "ground_state": {"method": "r²SCAN", "program": "our DFT code", "energy_above_hull_meV_per_atom": 0, "magnetic_order": "none"}, "notes_on_the_results": {"notes": ["Aligned by the mean electrostatic potential, HSE06's valence-band top lies 0.41 eV below r²SCAN's, and its conduction-band bottom 0.14 eV above r²SCAN's, whose gap is 2.31 eV with the supercell's settings. These values leave out spin–orbit coupling, which narrows the ground state's gap by 0.27 eV. Unless it is said below, a deep level stays put while those edges move, so its depth changes by that edge's shift.", "The level (+2/0) takes more than one electron at once (negative U), and there the charge +1 lies 0.17 eV higher. The level (0/−2) takes more than one electron at once (negative U), and there the charge −1 lies 0.12 eV higher.", "At a charge of +2, its nearest Sb (at first 2.00 Å away) moves about 0.05 Å outwards, and its nearest Bi (at first 2.32 Å away) moves by under 0.05 Å on average. At a charge of 0, its nearest Sb (at first 2.00 Å away) moves about 0.15 Å inwards, and its nearest Bi (at first 2.32 Å away) moves by under 0.05 Å on average. At a charge of −2, its nearest Sb (at first 2.00 Å away) moves about 0.15 Å inwards, and its nearest Bi (at first 2.32 Å away) moves about 0.25 Å inwards.", "At a charge of +1 the defect can capture an electron from the conduction-band bottom, which frees 1.58 eV. The atoms then move, by 3.2 amu^½ Å in mass-weighted distance, and give 0.88 eV to phonons, so the emission peaks at 0.69 eV. Of that relaxation, 0.30 eV is the correction for the cell's size, mostly for the ions' polarisation beyond it. The motion and its forces are only those within the cell. By the forces that set off that motion, the phonons' mean energy is 49 meV, and so the Huang–Rhys factor is 18. That makes the band 0.49 eV wide at half its height in the cold, and 0.57 eV at 300 K. The two states' parabolas cross 0.14 eV up, which is the classical barrier to capture without light. Any error in HSE06's gap passes into these energies. This capture is at the level (+1/0), 1.29 eV above the valence-band top and 1.58 eV below the conduction-band bottom. That isn't among the levels above, since the state at a charge of +1 misses being stable by 0.17 eV where it comes nearest. In that state, with one unpaired electron and 66% of the atoms' spin on one Sb and four O, its nearest Sb (at first 2.00 Å away) moves about 0.05 Å inwards, and its nearest Bi (at first 2.32 Å away) moves by under 0.05 Å on average. Stiff modes rule the phonons' mean energy, so the Huang–Rhys factor is a lower bound. In our tests in GaN, this method's emission peaks were 0.15 to 0.9 eV too low.", "O₂ is taken as no richer than at 1000 K and 1 bar, and all else is at 0 K. With the Fermi level less than 0.78 eV above the valence-band top its energy is below zero, so it would form until it had pushed the Fermi level back.", "The remaining notes are on the crystal's structure and ground state.", "Without spin–orbit coupling, a wide gap in r²SCAN of an oxide of Bi is typically within about 10% of the measured edge of absorption."]}, "run_times": {"this_property": ["Our DFT code, r²SCAN single point (10 atoms, 4×4×4 k-mesh): 6 s on 4 vCPUs (AMD EPYC).", "Our DFT code, HSE06 single point with band energies (10 atoms, 4×4×4 k-mesh, bands at 2 k-points): 34 s on 16 vCPUs (AMD EPYC).", "Our DFT code, r²SCAN single point with band energies (10 atoms, 5×5×5 k-mesh, bands at 4 k-points): 9 s on 4 vCPUs (AMD EPYC).", "Our DFT code, r²SCAN DFPT Γ-point phonons, permittivity and Born charges with their ground state (10 atoms, 4×4×4 k-mesh, further k-points of its own for the field's response): 26 s on 16 vCPUs (AMD EPYC).", "pydefect, finite-size charge corrections, 15 runs: 2 s each on 4 vCPUs, summing to 30 s.", "Its runs, timed or not, include those on the perfect crystal, and any on an element, but not those behind its hull of competing phases."]}}